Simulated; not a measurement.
{"formula": "Sr2CuGe2O7", "space_group": "P-42_1m", "property": "surface energy and band edges", "of": {"face": "(1 0 0)", "termination": "O, with Sr at 1.28 Å beneath it as cut"}, "method": {"name": "r²SCAN on a slab", "program": "dft"}, "notes": ["The cut isn't flat, but goes round some atoms.", "The cut breaks 13.9 Sr–O (2.60 to 2.61 Å) and 4.6 Cu–O (1.92 Å) bonds per nm², for the two new faces together.", "The slab is bare and stoichiometric. A learned potential (PET-OMat) chose its cut and starting positions, from which r²SCAN relaxed it, with its middle held.", "The remaining notes are on the crystal's structure and ground state.", "r²SCAN can choose the wrong magnetic order, or give one to a crystal that really has none."], "caution": "Some of these results are doubtful; see the notes after them.", "values": {"surface_energy_J_per_m2": null, "ionisation_energy_eV": null, "electron_affinity_eV": null}, "structure": {"cell": {"a": 8.295, "c": 5.209}, "sites": [["Sr", "4e", 0.1652, 0.6652, 0.4906], ["Cu", "2a", 0, 0, 0], ["Ge", "4e", 0.3595, 0.8595, 0.033], ["O", "2c", 0, 0.5, 0.8281], ["O", "4e", 0.3656, 0.8656, 0.7025], ["O", "8f", 0.0852, 0.1809, 0.8131]], "relaxed_in": "r²SCAN", "starting_structure": "a calculated one from the Materials Project", "slab": {"atoms": 72, "thickness_A": 24.9, "surface_cell": {"a": 5.21, "b": 8.3, "gamma": 90.0}}}, "ground_state": {"method": "r²SCAN", "program": "dft", "energy_above_hull_meV_per_atom": 49, "magnetic_order": "antiferromagnetic"}, "notes_on_the_results": {"notes": ["More than 3.5 Å below the face, neighbouring atoms move 0.8 Å against each other as the slab relaxes, so it may no longer be a piece of this crystal. So its figures are unreliable, and none is given as a value.", "The remaining notes are on the crystal's structure and ground state.", "Without a U, the gap in r²SCAN of a compound with moments on an open d shell can be several times too narrow."], "on_the_method": {"known_error": "None applies, since it gives no value."}}, "run_times": {"this_property": ["The learned potential PET-OMat, first guess at the structure, which DFT may not use (24 atoms): 7 s on 4 vCPUs (AMD EPYC).", "The learned potential PET-OMat, screening and relaxations of candidate slabs, 4 runs: from 3.6 min (at most 200 atoms, 2 faces) to 14 min (at most 96 atoms, 10 faces) on 16 vCPUs, summing to 27 min.", "r²SCAN relaxation in a fixed cell, 5 runs (spin-polarised, cell with vacuum): from 66 s (48 atoms, 8 k-points, 5 steps) to 3.2 min (72 atoms, 8 k-points, 12 steps) on 16 vCPUs (AMD EPYC), summing to 11 min.", "r²SCAN single point, 9 runs (spin-polarised): from 23 s (24 atoms, 108 k-points) to 2.8 min (72 atoms, 18 k-points, cell with vacuum) on 16 vCPUs (AMD EPYC), summing to 12 min.", "r²SCAN single point, 2 runs (24 atoms, spin-polarised): 40 s (36 k-points) and 56 s (40 k-points) on 4 vCPUs (AMD EPYC).", "r²SCAN single point with band energies, 2 runs (72 atoms, spin-polarised, cell with vacuum): 4.7 min (12 k-points, bands at 29 k-points) and 4.8 min (18 k-points, bands at 22 k-points) on 16 vCPUs (AMD EPYC).", "r²SCAN single point with band energies (24 atoms, 36 k-points, bands at 1 k-point, spin-polarised): 33 s on 4 vCPUs (AMD EPYC).", "HSE06 single point with band energies (24 atoms, 36 k-points, bands at 4 k-points, spin-polarised): 76 s on 16 vCPUs (AMD EPYC).", "HSE06 single point (48 atoms, 8 k-points, spin-polarised, cell with vacuum): 5.8 min on 16 vCPUs (AMD EPYC).", "Together these used 18 vCPU-hours.", "These runs were for 3 cuts of its faces together."]}}